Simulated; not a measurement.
{"formula": "La4Cu6MnS10", "space_group": "P-1", "property": "relaxed structure and ground state", "method": {"name": "BEEF-vdW", "program": "VASP 6.6.1", "in_general": "The crystal is relaxed with density functional theory in VASP, a plane-wave PAW code, using BEEF-vdW, a nonlocal van der Waals functional that was trained on molecules, solids and surfaces, with spin. DFT starts from a learned potential's guess (PET-MAD or PET-OMat) where that lies near the starting structure, and from the starting structure too where the guess goes far. A few collinear magnetic orders are tried wherever a moment survives, and the relaxation keeps the starting symmetry unless such an order lowers it. All this is at 0 K, for perfectly ordered crystals, without zero-point energy, spin–orbit coupling or a Hubbard U. VASP gives the energies, forces and stresses, and our own optimiser moves the atoms and the cell, with the stress corrected for the finite cutoff."}, "caution": "Some of these results are doubtful; see the notes after them.", "values": {"volume_Å3_per_atom": 19.94, "density_g_per_cm3": 5.2, "formation_energy_eV_per_atom": -1.234, "band_gap_eV": 1.23, "least_direct_gap_eV": 1.47, "magnetic_order": "ferromagnetic", "net_spin_moment_μB_per_formula_unit": 5.0, "largest_atomic_spin_moment_μB": 4.27}, "structure": {"cell": {"a": 6.677, "b": 7.365, "c": 8.9, "alpha": 83.49, "beta": 74.47, "gamma": 89.74}, "sites": [["La", "2i", 0.2217, 0.4269, 0.6716], ["La", "2i", 0.4388, 0.0895, 0.2532], ["Cu", "2i", 0.0627, 0.8406, 0.5513], ["Cu", "2i", 0.1678, 0.406, 0.0721], ["Cu", "2i", 0.2811, 0.7057, 0.1518], ["Mn", "1a", 0, 0, 0], ["S", "2i", 0.0304, 0.9125, 0.2805], ["S", "2i", 0.1781, 0.4047, 0.3334], ["S", "2i", 0.1853, 0.6933, 0.9141], ["S", "2i", 0.3683, 0.2024, 0.925], ["S", "2i", 0.4152, 0.7695, 0.4992]], "relaxed_in": "BEEF-vdW", "starting_structure": "a measured one from the Crystallography Open Database", "before_relaxation": {"space_group": "P-1", "cell": {"a": 6.608, "b": 7.325, "c": 8.784, "alpha": 83.46, "beta": 74.4, "gamma": 90}, "sites": [["La", "2i", 0.2226, 0.4264, 0.6741], ["La", "2i", 0.4391, 0.0902, 0.2543], ["Cu", "2i", 0.0617, 0.8378, 0.5549], ["Cu", "2i", 0.1653, 0.4006, 0.0739], ["Cu", "2i", 0.2822, 0.6996, 0.1607], ["Mn", "1a", 0, 0, 0], ["S", "2i", 0.028, 0.9134, 0.2838], ["S", "2i", 0.182, 0.4085, 0.3344], ["S", "2i", 0.1878, 0.6903, 0.9166], ["S", "2i", 0.3669, 0.199, 0.9267], ["S", "2i", 0.4161, 0.7692, 0.4976]]}}, "measured": ["Measured at an unlisted temperature: a = 6.608 Å, b = 7.325 Å, c = 8.784 Å, α = 83.46°, β = 74.40° and γ = 90.00° (Ijjaali et al., Journal of Solid State Chemistry 172, 127, 2003; COD 1531571). The relaxed volume is 3.0% larger. In the measured cell, the relaxed fractional coordinates put every atom within 0.09 Å of its measured place."], "notes_on_the_results": {"notes": ["Relaxed La₄Cu₆MnS₁₀: space group P-1, 21 atoms in the primitive cell, 19.94 Å³ per atom, 5.20 g/cm³", "Neighbours: La1 has 7 S at 2.91 to 3.12 Å and 4 Cu at 3.30 to 3.47 Å [1 more S at 3.96 Å]. La2 has 7 S at 2.91 to 3.10 Å and 4 Cu at 3.32 to 3.48 Å. Cu1 has 4 S at 2.34 to 2.47 Å, 1 Cu at 2.64 Å and 3 La (1 at 3.38, 1 at 3.40 and 1 at 3.48 Å) [CuS₄ tetrahedron, angles 100 to 116°]. Cu2 has 4 S at 2.29 to 2.44 Å, 1 Cu at 2.57 Å, 3 La (1 at 3.30, 1 at 3.46 and 1 at 3.47 Å) and 1 Mn at 3.39 Å [CuS₄ tetrahedron, angles 100 to 119°; 1 more Cu at 3.11 Å]. Cu3 has 4 S at 2.34 to 2.57 Å, 1 Cu at 2.57 Å, 1 Mn at 3.27 Å and 2 La at 3.32 and 3.40 Å [CuS₄ tetrahedron, angles 101 to 118°]. Mn has 6 S (2 at 2.57, 2 at 2.66 and 2 at 2.76 Å) [MnS₆ octahedron, angles 86 to 94°]. S1 has 3 Cu (1 at 2.40, 1 at 2.46 and 1 at 2.47 Å), 1 Mn at 2.57 Å and 2 La at 2.95 and 2.97 Å. S2 has 3 Cu (1 at 2.34, 1 at 2.37 and 1 at 2.57 Å) and 3 La (1 at 2.93, 1 at 2.95 and 1 at 3.12 Å). S3 has 3 Cu (1 at 2.38, 1 at 2.39 and 1 at 2.44 Å), 1 Mn at 2.66 Å and 2 La at 2.93 and 3.04 Å. S4 has 2 Cu at 2.29 and 2.34 Å (111° apart), 1 Mn at 2.76 Å and 3 La (1 at 2.91, 1 at 3.02 and 1 at 3.10 Å). S5 has 1 Cu at 2.34 Å and 4 La at 2.91 to 3.00 Å. The shortest La–Mn distance is 3.92 Å.", "Formation energy: −1.234 eV per atom, from double hcp La (space group P6_3/mmc), fcc Cu (space group Fm-3m), α-Mn (space group I-43m, taken as ferrimagnetic, unlike the real metal) and orthorhombic S₈ (space group Fddd).", "Magnetism: undecided, since the lowest states are too close to rank with confidence. One has opposed spins and no net moment, and the results here are for another, which is ferromagnetic, with a net moment of 5.00 μB per formula unit (μ₀M = 0.139 T). The moments within atomic spheres, whose radii are about 0.4 of each atom's shortest bond and so grow with it, are Mn 4.27 μB.", "No state is clearly lower than this one, of those found from eight collinear starts. On the structure relaxed from parallel spins, rougher runs with fewer k-points give the states these energies in meV per Mn, by the share of Mn–Mn pairs that are opposed: all at 6.68 Å, all at 7.36 Å and all at 8.90 Å, −10.5; all at 6.68 Å, none at 7.36 Å and all at 8.90 Å, −9.6; none at 6.68 Å, all at 7.36 Å and all at 8.90 Å, −9.5; none at 6.68 Å, none at 7.36 Å and all at 8.90 Å, −7.1; parallel, 0. With the full k-points, and relaxed only where that promised a gain, the best other state lies 4.9 meV per Mn lower. That is within these runs' error, and here parallel spins are shown. The gap depends on the order: in BEEF-vdW and on the same k-points, the other state, with opposed spins and no net moment, has a gap that is 0.18 eV wider. The list leaves out further states, from −4.5 up.", "The rougher runs and the final ones disagree by far more than their k-points explain, so they probably reached different fillings of the orbitals. So the differences from parallel spins in the list aren't couplings of the spins and aren't counted as such, and the order is in doubt.", "Band gap (BEEF-vdW): 1.23 eV, from the top of the valence bands at the zone-boundary point k = (0, 0, 0.5) in the majority spin to the bottom of the conduction bands at the zone-boundary point k = (0, 0.5, 0) in the other. The least direct gap within one spin is 1.47 eV, at Γ. Here k is in the reciprocal axes of the conventional cell."], "on_the_method": {"caveats": ["The rougher runs and the final ones disagree by far more than their k-points explain, so they probably reached different fillings of the orbitals. So the differences from parallel spins in the list aren't couplings of the spins and aren't counted as such, and the order is in doubt."]}}, "run_times": {"this_calculation": ["The learned potential PET-OMat, first guess at the structure, which DFT may not use (21 atoms): 13 s on 4 vCPUs (AMD EPYC).", "VASP, BEEF-vdW single point, 19 runs (spin-polarised): from 1.8 min (21 atoms, 12 k-points, light settings) to 90 min (42 atoms, 36 k-points) on 32 vCPUs, summing to 4.6 h.", "The learned potential PET-OMat, finite-difference Hessian to precondition DFT's relaxation (21 atoms): 12 s on 4 vCPUs (Intel Xeon).", "VASP, BEEF-vdW relaxation (21 atoms, 12 k-points, spin-polarised, 5 steps): 16 min on 32 vCPUs (AMD EPYC).", "VASP, BEEF-vdW single point with band energies (21 atoms, 48 k-points, bands at 172 k-points, spin-polarised): 33 min on 32 vCPUs (AMD EPYC).", "Together these used 174 vCPU-hours."]}}